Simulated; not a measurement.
{"formula": "Rb2PaBr4Cl2", "space_group": "C2/m", "property": "electric field gradients and quadrupole couplings", "method": {"name": "r²SCAN+rVV10", "program": "dft", "known_error": "In our tests on 74 crystals, none a known magnet or with a U, 83 quadrupole couplings lay typically 10% from the measured ones, but small ones can be far off, and in four salts with nearly degenerate d orbitals Fe's Mössbauer splittings were mostly 1.6 to 3 times too large."}, "notes": ["The gradients are for atoms at rest. Vzz is the tensor's principal value of largest size. A coupling is the size of eQVzz/h, for the isotope's tabulated quadrupole moment Q (Stone, IAEA, INDC(NDS)-0833, 2021).", "Spin–orbit coupling is left out, which can move the gradients at and beside Pa. In our tests it moved some heavy elements' by next to nothing, and Bi's in Bi₂Se₃ by over half.", "The gradients are those of the magnetic state, whose order, uneven filling of the orbitals or slight distortion can give a site a gradient or an asymmetry that the structure's symmetry forbids. Where it makes a site's atoms differ, the largest is given. An NQR line leaves out the hyperfine field of that order, which would split it.", "The remaining notes are on the crystal's structure and ground state.", "Few compounds of Pa have been made, so a missing competing phase is likelier than usual.", "A partly filled 5f shell has several states in r²SCAN, and a calculation can end in one that is up to 0.1 eV per atom above the lowest, with another gap and another ranking of the magnetic orders.", "r²SCAN puts the filled 5f levels of protactinium too high and the empty ones too low, so the real gap may be much wider than r²SCAN's, as it was by 1.5 to 2 eV in our tests of three dioxides.", "With spin–orbit coupling a gap in r²SCAN+rVV10 is usually too narrow, so it needn't be nearer the real one than the gap without.", "r²SCAN+rVV10 can choose the wrong magnetic order, or give one to a crystal that really has none."], "caution": "Some of these results are doubtful; see the notes after them.", "values": {"sites": {"Rb": {"Vzz_1e21_V_per_m2": -1.61, "asymmetry": 0.06, "isotope": "87Rb", "quadrupole_coupling_size_MHz": 5.18, "highest_NQR_line_MHz": 2.59}, "Pa": {"Vzz_1e21_V_per_m2": null}, "Br": {"Vzz_1e21_V_per_m2": 6.37, "asymmetry": 0.63, "isotope": "79Br", "quadrupole_coupling_size_MHz": 47.5, "highest_NQR_line_MHz": 25.3}, "Cl": {"Vzz_1e21_V_per_m2": 2.78, "asymmetry": 0.96, "Vzz_axis": "towards a neighbouring Pa", "isotope": "35Cl", "quadrupole_coupling_size_MHz": 5.49, "highest_NQR_line_MHz": 3.14}}}, "structure": {"cell": {"a": 12.766, "b": 7.732, "c": 6.19, "beta": 95.55}, "sites": [["Rb", "4i", 0.3401, 0, 0.7221], ["Pa", "2a", 0, 0, 0], ["Br", "8j", 0.0999, 0.261, 0.7802], ["Cl", "4i", 0.1596, 0, 0.2971]], "relaxed_in": "r²SCAN+rVV10", "starting_structure": "a calculated one from the Alexandria database"}, "ground_state": {"method": "r²SCAN+rVV10", "program": "dft", "energy_above_hull_meV_per_atom": 0, "magnetic_order": "ferromagnetic", "kind_of_order_is_decided_in_this_method": false}, "notes_on_the_results": {"notes": ["In 10²¹ V/m², Vzz comes out as −17.4 (asymmetry 0.23) at Pa. That isn't given as a value, since the f shell may be partly filled, and this calculation can't be relied on for which of its orbitals are filled.", "By Löwdin's projections, Cl's p orbital along the axis of Vzz holds 1.76 electrons, and the two across it 1.84 each on average. These counts move charge from anions to cations, so they compare only between sites with like neighbours, and to about 0.03 electron. In our tests an imbalance of under 0.2 electron followed the gradient poorly.", "Where the asymmetry is near 1, Vzz's sign and axis say little.", "The remaining notes are on the crystal's structure and ground state.", "The ground state's moments on protactinium are the spins alone, without the orbital moments that spin–orbit coupling brings. The real moments on protactinium, and their order, may be quite different, or they may vanish.", "The magnetic order is undecided, since the lowest states are too close to rank with confidence.", "The gap depends on the order: in r²SCAN+rVV10 and on the same k-points, another state, with opposed spins and no net moment, has a gap that is 0.06 eV wider."]}, "run_times": {"this_property": ["r²SCAN+rVV10 single point with electric field gradients (9 atoms, 144 k-points, spin-polarised): 19 s on 16 vCPUs (AMD EPYC).", "r²SCAN+rVV10 single point (9 atoms, 144 k-points, spin-polarised): 14 s on 16 vCPUs (AMD EPYC).", "Together these used 8.8 vCPU-minutes."]}}